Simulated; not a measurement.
{"formula": "C12H10ClFN2O2", "space_group": "P-1", "property": "band gap", "method": {"name": "HSE06, without phonons or spin–orbit coupling, but for the values that name the coupling", "program": "dft", "known_error": ""}, "notes": ["HSE06's band edges were sought on its k-mesh, at points where the ground state's bands lie at or near their edges, and where its own levels pointed to a narrower gap. So a place that symmetry doesn't fix is usually taken from those bands, and is only rough.", "Coordinates of k are in the reciprocal axes of the conventional cell."], "values": {"band_gap_eV": 3.84, "gap_type": "indirect", "valence_top_at": "zone-boundary point k = (0, 0.5, 0.5)", "conduction_bottom_at": "Γ", "least_direct_gap_eV": 3.92, "least_direct_gap_at": "near k = (−0.03, 0.17, 0.12)", "band_gap_with_spin_orbit_eV": 3.84}, "structure": {"cell": {"a": 6.659, "b": 7.843, "c": 11.68, "alpha": 83.31, "beta": 83.21, "gamma": 68.18}, "sites": [["C", "2i", -0.001, 0.2333, 0.4791], ["C", "2i", 0.0048, 0.3589, 0.3862], ["C", "2i", 0.1742, 0.1635, 0.5457], ["C", "2i", 0.1844, 0.4126, 0.3607], ["C", "2i", 0.2429, 0.7346, 0.9095], ["C", "2i", 0.2486, 0.9104, 0.8968], ["C", "2i", 0.2549, 0.6448, 0.0193], ["C", "2i", 0.2741, 0.9106, 0.0897], ["C", "2i", 0.2758, 0.731, 0.1128], ["C", "2i", 0.3153, 0.6258, 0.2283], ["C", "2i", 0.3529, 0.215, 0.5239], ["C", "2i", 0.3589, 0.3402, 0.4304], ["H", "2i", 0.0425, 0.575, 0.2169], ["H", "2i", 0.1326, 0.5813, 0.666], ["H", "2i", 0.1396, 0.8083, 0.4993], ["H", "2i", 0.2215, 0.236, 0.9152], ["H", "2i", 0.228, 0.6695, 0.836], ["H", "2i", 0.2406, 0.9869, 0.813], ["H", "2i", 0.2502, 0.5072, 0.0321], ["H", "2i", 0.3218, 0.3365, 0.8123], ["H", "2i", 0.4837, 0.1605, 0.5806], ["H", "2i", 0.4954, 0.3847, 0.4128], ["O", "2i", 0.1896, 0.3482, 0.8627], ["O", "2i", 0.4711, 0.6163, 0.2804], ["N", "2i", 0.1766, 0.5383, 0.2639], ["N", "2i", 0.2602, 0.9985, 0.9858], ["Cl", "2i", 0.275, 0.0371, 0.202], ["F", "2i", 0.1689, 0.0403, 0.6365]], "relaxed_in": "r²SCAN+rVV10", "starting_structure": "a measured one from the Crystallography Open Database"}, "ground_state": {"method": "r²SCAN+rVV10", "program": "dft", "energy_above_hull_meV_per_atom": 279, "band_gap_eV": 3.03, "magnetic_order": "none"}, "notes_on_the_results": {"notes": ["Spin–orbit coupling doesn't change the gap in r²SCAN on this structure, and so is taken not to change HSE06's.", "The remaining notes are on the crystal's structure and ground state.", "Its volume ends 6% smaller than in the measured structure from which it began. The calculation leaves out thermal and zero-point expansion."]}, "run_times": {"this_property": ["HSE06 single point with band energies (56 atoms, 12 k-points, bands at 7 k-points): 20 s on 16 vCPUs (AMD EPYC).", "r²SCAN single point, 2 runs (56 atoms): 17 s (18 k-points) and 38 s (80 k-points) on 16 vCPUs (Intel Xeon).", "r²SCAN single point with band energies, 3 runs (56 atoms, 18 k-points): from 11 s (bands at 15 k-points) to 70 s (bands at 109 k-points) on 16 vCPUs, summing to 98 s.", "r²SCAN+SOC single point with band energies (56 atoms, 18 k-points, with a search for the band edges over many further k-points): 20 s on 16 vCPUs (AMD EPYC).", "Together these used 51 vCPU-minutes.", "Of these, the runs added for a study of the band edges with spin–orbit coupling (methods run: r²SCAN, r²SCAN+SOC) used 46 vCPU-minutes.", "A calculation may also rest on runs that weren't added for it."]}}